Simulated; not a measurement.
{"property": "core-level binding energies and their shifts (XPS)", "surface": "α-cristobalite SiO₂(101) with 4.9 single silanols per nm²", "species": "SiPh(OMe)3 (trimethoxy(phenyl)silane), adsorbed whole. No atom of it is within bonding distance of the surface. It accepts 3 hydrogen bonds.", "structure_from": "r²SCAN+rVV10 in our DFT code relaxed it, after a search with a learned potential. It's the lowest structure found in which the adsorbate stays whole, and its reactions, which may lead lower, weren't searched for. In that functional it lies at -1.12 eV from the clean slab and the free adsorbate.", "series": ["Core levels after adsorption of SiPh(OMe)3 on hydroxylated crystalline oxides, changing the oxide", "Core levels after adsorption of SiPh(OMe)3 on the metals, nitrides and oxides that meet in selective deposition, changing the surface"], "slab": "The slab was cut from the bulk crystal, with two sheets of tetrahedra. Its lowest layers are held at the bulk's places, and their cut bonds are capped with H. Its top was annealed with the learned potential PET-MAD-S 1.6, and r²SCAN+rVV10 then chose among several forms. Here its cell has 67 O, 33 Si, 30 H and 9 C in all, on 1.63 nm², which makes 0.61 of the added species per nm².", "definition": "A binding energy is the energy that takes one electron out of that atom's core shell, with the other electrons relaxed and the nuclei held, as in the main line of an X-ray photoelectron spectrum (XPS). It counts from the clean face's vacuum level, with the substrate's own lines held where they are on the clean face, as spectra are aligned in practice. A measured spectrum counts from the sample's Fermi level, and so lies several eV lower, so it's the distances between the lines here, the substrate's included, that compare with one. A shift is this line less the other, so that a positive one is a higher binding energy. Its initial-state part is the change in the depth of the shell's Kohn–Sham level without a hole, and its final-state part is the rest, which is negative where the hole is better screened. Satellites, multiplets and vibrations are left out.", "method": "Plane-wave PAW DFT in VASP 6.6.1, in r²SCAN, HSE06 and PBEsol, all on that one structure, with a cutoff of 450 eV, real-space projectors, Gaussian smearing of 0.05 eV, the Γ point, and the Coulomb kernel cut off across the vacuum. The PAW files are O, Si_GW, H and C. Each energy is the difference of two self-consistent total energies, with and without the hole (ΔSCF). The hole is spherical and has no spin, and the rest of the core is frozen. The runs have no spin. The electron leaves the slab. Our own classical correction turns the thin slab, with a hole in every cell, into a thick solid with one hole. It treats the hole as a charge in a layered dielectric (after Komsa and Pasquarello, Phys. Rev. Lett. 110, 095505, 2013), whose permittivity is the slab's own answer to a field in r²SCAN. With a hole the bands' fillings are held, with few or no empty bands, so VASP's warnings of too few bands and of their order are expected. The energy is minimised until a step gains under 3 meV, or for at most 16 steps (twice, if those still gain over 30), in PBEsol from the ground state's orbitals, and then in each other functional from the last one's. That aims at the state which grows out of the ground state, though where the hole pulls an empty level down, electrons can drift into it. Charges are Bader's, from critic2, and count the hole's own. They're only a rough guide to a shift, since a hole makes its atom's basin swell, and the border between two atoms of one element moves easily. So a species' gain of Bader electrons overstates what the hole draws from the slab, most of all where its atom is bonded to the surface. A bond here is a distance within about 0.4 Å of the sum of two covalent radii.", "scale": "The calculation gives only differences, so each functional is made to match one measured line of each element, which no shift depends on: Si 2p3/2 at 107.1 eV in SiH4 gas (our estimate from the 107.3 eV that Ozaki et al., 2016 give for Si 2p, which we take for the doublet's centre); O 1s at 539.9 eV in H2O gas (as given by Ozaki et al., 2016); C 1s at 290.84 eV in CH4 gas (as given by Wang and Chong, 2025).", "known_errors": "Our lab check was on OH, water and small molecules on oxides, half of them on TiO₂. r²SCAN missed 14 measured shifts between two lines of one element in one sample by 0.30 eV on average, or 11% of their mean size (HSE06 by 0.31 eV and PBEsol by 0.29 eV), and by 1.1 at most, and had the right sign in 14 of the 14 of 0.2 eV or more. It missed 4 distances between lines of unlike elements by 0.34 eV on average, or 0.16% (HSE06 by 0.26 eV and PBEsol by 0.53 eV), and by 0.5 at most. That met our own marks. It had no case like this one, with such a species on this sort of substrate, so these values' errors may be larger. On the molecules by which we chose the PAW files, r²SCAN's shifts differed on average from those of all-electron PySCF, whose whole core relaxes, by 0.18 eV for Si (7%; 6 molecules; 0.11 eV in the final-state part alone), 0.03 eV for O (2%; 8 molecules; 0.05 eV in the final-state part alone) and 0.05 eV for C (1%; 10 molecules; 0.03 eV in the final-state part alone). In tests on a few insulators and semiconductors, a line moved by 0.03 eV on average and 0.16 at most with the holes twice as far apart, at the same coverage (21 holes, in PBEsol); by 0.03 eV on average and 0.10 at most with a thicker slab (9 holes, in PBEsol); by 0.01 eV on average and 0.08 at most with a finer k-mesh (15 holes, in PBEsol); by 0.03 eV on average and 0.13 at most with a cutoff of 600 eV and exact projectors (9 holes, in r²SCAN). Between our thin slabs of one compound, the distance of the substrate's own lines from each other varies by up to about 0.4 eV (0.7 in SrTiO₃). No shift of a surface species from a free molecule was checked against measurements, and such a one also has the error of the face's vacuum level. The lines are for this coverage, and include the field of the species in the other cells. In three PBEsol tests outside metals, a quarter of the coverage moved a line by 0.14 to 0.37 eV, or 14 to 27% of the species' change to the vacuum level. A line also depends on its structure: bonds 0.02 Å shorter moved one molecule's Hf 4f by 0.22 eV.", "substrate": {"about": "Its own lines are of a hole on one atom near the clean slab's middle, which is only 4 Å under its outermost atoms, moved by their initial-state shifts to the mean of that element's atoms there.", "binding_energy_eV": {"Si 2p3/2": {"r²SCAN": 108.64, "HSE06": 108.69, "PBEsol": 108.4}, "O 1s": {"r²SCAN": 537.97, "HSE06": 537.95, "PBEsol": 537.94}}, "electronic_permittivity_in_the_slab's_middle_in_r²SCAN": 2.2, "change_of_the_vacuum_level_from_the_clean_face's_in_r²SCAN_eV": -1.03}, "lines": [{"line": "Si 2p3/2", "atom": "Si1", "which_is": "Si in SiPh(OMe)3 (which has no bond to the surface), bonded to 3 O and C", "atoms_like_it_with_itself": 1, "bond_lengths_ang": {"O": [1.63, 1.64, 1.64], "C": [1.85]}, "height_over_the_clean_face's_outermost_heavy_atom_ang": 2.1, "binding_energy_eV": {"r²SCAN": 108.04, "HSE06": 108.1, "PBEsol": 107.9}, "shifts": [{"from": "the substrate's own line", "eV": {"r²SCAN": -0.61, "HSE06": -0.6, "PBEsol": -0.5}, "initial-state_part_in_r²SCAN_eV": -0.31, "final-state_part_in_r²SCAN_eV": -0.3}, {"from": "free SiPh(OMe)3's Si bonded to 3 O and C", "eV": {"r²SCAN": 0.92, "HSE06": 0.92, "PBEsol": 0.88}, "initial-state_part_in_r²SCAN_eV": 1.56, "final-state_part_in_r²SCAN_eV": -0.64}], "in_r²SCAN": {"bader_charge_without_and_with_the_hole_e": [3.1, 2.96], "species'_gain_of_bader_electrons_with_the_hole": 0.06, "correction_for_the_hole's_images_already_included_eV": 2.38}}, {"line": "O 1s", "atom": "O2", "which_is": "O in SiPh(OMe)3 (which has no bond to the surface), bonded to C and Si", "atoms_like_it_with_itself": 3, "bond_lengths_ang": {"C": [1.44], "Si": [1.64]}, "hydrogen_bonds": ["accepted from O, 1.78 Å from the H"], "height_over_the_clean_face's_outermost_heavy_atom_ang": 1.4, "binding_energy_eV": {"r²SCAN": 538.58, "HSE06": 538.56, "PBEsol": 538.65}, "shifts": [{"from": "the substrate's own line", "eV": {"r²SCAN": 0.61, "HSE06": 0.61, "PBEsol": 0.71}, "initial-state_part_in_r²SCAN_eV": 0.7, "final-state_part_in_r²SCAN_eV": -0.09}, {"from": "free SiPh(OMe)3's O bonded to C and Si", "eV": {"r²SCAN": 0.79, "HSE06": 0.79, "PBEsol": 0.75}, "initial-state_part_in_r²SCAN_eV": 1.6, "final-state_part_in_r²SCAN_eV": -0.81}], "in_r²SCAN": {"bader_charge_without_and_with_the_hole_e": [-1.39, -0.79], "species'_gain_of_bader_electrons_with_the_hole": 0.07, "range_of_the_like_atoms'_initial-state_shifts_from_this_one_eV": [-0.23, 0.06], "correction_for_the_hole's_images_already_included_eV": 2.32}}, {"line": "C 1s", "atom": "C3", "which_is": "C in SiPh(OMe)3 (which has no bond to the surface), bonded to 3 H and O", "atoms_like_it_with_itself": 3, "bond_lengths_ang": {"H": [1.09, 1.09, 1.09], "O": [1.44]}, "height_over_the_clean_face's_outermost_heavy_atom_ang": 1.4, "binding_energy_eV": {"r²SCAN": 292.45, "HSE06": 292.49, "PBEsol": 292.34}, "shifts": [{"from": "free SiPh(OMe)3's C bonded to 3 H and O", "eV": {"r²SCAN": 0.32, "HSE06": 0.33, "PBEsol": 0.25}, "initial-state_part_in_r²SCAN_eV": 1.12, "final-state_part_in_r²SCAN_eV": -0.8}], "in_r²SCAN": {"bader_charge_without_and_with_the_hole_e": [0.51, -0.57], "species'_gain_of_bader_electrons_with_the_hole": 0.05, "range_of_the_like_atoms'_initial-state_shifts_from_this_one_eV": [-0.19, 0.0], "correction_for_the_hole's_images_already_included_eV": 2.3}}, {"line": "C 1s", "atom": "C4", "which_is": "C in SiPh(OMe)3 (which has no bond to the surface), bonded to 2 C and Si", "atoms_like_it_with_itself": 1, "bond_lengths_ang": {"C": [1.4, 1.4], "Si": [1.85]}, "height_over_the_clean_face's_outermost_heavy_atom_ang": 3.9, "binding_energy_eV": {"r²SCAN": 290.39, "HSE06": 290.47, "PBEsol": 290.52}, "shifts": [{"from": "free SiPh(OMe)3's C bonded to 2 C and Si", "eV": {"r²SCAN": 0.78, "HSE06": 0.78, "PBEsol": 0.74}, "initial-state_part_in_r²SCAN_eV": 1.29, "final-state_part_in_r²SCAN_eV": -0.51}], "in_r²SCAN": {"bader_charge_without_and_with_the_hole_e": [-0.69, -1.52], "species'_gain_of_bader_electrons_with_the_hole": 0.05, "correction_for_the_hole's_images_already_included_eV": 2.5}}, {"line": "C 1s", "atom": "C5", "which_is": "C in SiPh(OMe)3 (which has no bond to the surface), bonded to H and 2 C", "atoms_like_it_with_itself": 5, "bond_lengths_ang": {"H": [1.08], "C": [1.39, 1.39]}, "height_over_the_clean_face's_outermost_heavy_atom_ang": 6.6, "binding_energy_eV": {"r²SCAN": 290.96, "HSE06": 291.03, "PBEsol": 291.0}, "shifts": [{"from": "free SiPh(OMe)3's C bonded to H and 2 C (the mean of 5 such atoms, at 290.14 eV in r²SCAN, which lie from 290.06 to 290.19)", "eV": {"r²SCAN": 0.82, "HSE06": 0.83, "PBEsol": 0.78}, "initial-state_part_in_r²SCAN_eV": 1.25, "final-state_part_in_r²SCAN_eV": -0.43}], "in_r²SCAN": {"bader_charge_without_and_with_the_hole_e": [0.03, -1.24], "species'_gain_of_bader_electrons_with_the_hole": 0.04, "range_of_the_like_atoms'_initial-state_shifts_from_this_one_eV": [-0.08, 0.04], "correction_for_the_hole's_images_already_included_eV": 2.57}}], "agreement_of_the_functionals": {"shifts_whose_sign_they_agree_on": 7, "shifts_whose_sign_they_disagree_on": 0, "their_mean_span": "0.07 eV, or 9% of the shifts' mean size"}, "clean_face's_top_atoms'_binding_energies_in_r²SCAN_eV": ["O bonded to H and Si, 0.3 Å deep: 538.52", "Si bonded to 4 O, 1.4 Å deep: 108.74", "O bonded to 2 Si, 1.3 Å deep: 538.13", "Si bonded to 4 O, 1.8 Å deep: 108.64", "O bonded to 2 Si, 1.9 Å deep: 538.04", "Si bonded to 4 O, 2.3 Å deep: 108.73", "O bonded to 2 Si, 2.9 Å deep: 537.98", "Si bonded to 4 O, 2.9 Å deep: 108.63"], "structure": {"about": "In Å, with z along the outward normal. The atoms with lines are numbered, and the rest of the species and the slab's nearest atoms follow.", "cell_ang": [[12.857, 0.0, 0.0], [-2.052, 12.692, 0.0], [0.0, 0.0, 26.0]], "atoms": ["Si1 0.00 0.00 0.00", "O2 -1.35 0.60 -0.69", "C3 0.27 -2.66 -0.75", "C4 -0.30 -0.46 1.76", "C5 -0.72 -1.09 4.46", "C 0.51 -1.40 2.42", "C 0.31 -1.71 3.75", "C -1.54 -0.16 3.83", "C -1.33 0.15 2.50", "H 1.31 -1.89 1.87", "H 0.95 -2.44 4.24", "H -0.88 -1.34 5.50", "H -2.34 0.32 4.38", "H -1.97 0.88 2.02", "C -2.58 -0.14 -0.85", "H -3.28 0.17 -0.07", "H -3.00 0.09 -1.82", "H -2.41 -1.21 -0.78", "C 2.33 1.23 0.46", "O 1.06 1.22 -0.20", "H 2.25 0.82 1.47", "H 2.68 2.26 0.51", "H 3.05 0.64 -0.12", "O 0.65 -1.28 -0.79", "H 1.18 -3.26 -0.65", "H -0.39 -2.86 0.09", "H -0.23 -2.92 -1.68", "H 2.01 -0.88 -1.79", "H -1.18 2.04 -1.73", "H 1.74 2.43 -1.74", "O -1.55 -1.83 -3.46", "O 2.48 3.01 -1.97", "O 2.72 -0.67 -2.43", "O -1.09 2.64 -2.49", "O -3.03 -3.53 -2.09", "O -2.75 1.50 -4.31", "O -5.21 1.38 -3.43", "O 0.96 -1.66 -4.23", "H 5.30 -0.60 -1.84", "O -0.42 -5.11 -3.90", "O -4.14 -1.96 -3.88", "H -2.97 -4.50 -2.06", "Si -2.82 -2.83 -3.54", "Si -1.23 1.92 -3.94", "Si -0.51 -1.02 -4.42", "O -0.40 0.53 -3.97", "O 2.17 -4.98 -3.45", "Si -4.22 2.16 -4.44"]}, "run_times": ["the ground state of a slab in VASP, in PBEsol and then r²SCAN and then HSE06, with its answer to a field (139 atoms): 1,846 s on 16 vCPUs (AMD EPYC).", "a core hole of a slab in VASP, in PBEsol and then r²SCAN and then HSE06, 5 runs (139 atoms): 810 to 1,378 s each on 16 vCPUs (AMD EPYC, Intel Xeon)."]}